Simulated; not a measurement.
{"series": "on α-cristobalite SiO₂(101) with 4.9 single silanols per nm²: first SiL₄ binds at O–H and loses L as HL; and in this step H₂O replaces the grafted group's L with OH, releasing HL", "what_changes": "the ligand L", "about": "These values are gathered from the members' own records, and the series may have further members that aren't given here. A pair of members is compared in the methods that have both. The methods disagree on it if two put it in opposite orders, each by more than any stated margin, and it's otherwise too close to tell if one is within that margin. Signs are counted likewise. A percentage is null where the mean size is within the margin. Agreement between methods doesn't show that they're right.", "quantities": [{"quantity": "the barrier from the lowest earlier minimum on the surface to the saddle, in eV", "methods_and_checks": [{"for": ["F", "I", "NMe₂", "OMe"], "about": "Plane-wave PAW DFT on slabs in VASP 6.6.1, with no zero-point terms. A learned potential proposed the structures, r²SCAN+rVV10 converged them, and any other method is a single point on those. This sort of step missed our check against measurements. Against 4 measured apparent activation energies, of silanes with silica's OH and of water with Al–CH₃, with zero-point terms added, r²SCAN+rVV10 was off by 0.27 eV on average (31% of their mean size), and too low in 2. On the same structures the error was 0.26 eV (30%) in HSE06-D3(BJ), 0.28 eV (33%) in rev-vdW-DF2, 0.48 eV (56%) in RPBE. Of 5 differences over 0.3 eV between those cases, r²SCAN+rVV10 had the right sign in 3, and was off by 0.45 eV (55%) on average. One reference was measured in supercritical CO₂, and one is our slope through two measured rates. No barrier of a metal precursor, or on a nitride, was checked. As a rough test of energies, one molecule's ligand exchanges in r²SCAN+rVV10 released this share of a whole cycle's measured heat, which includes the film's condensation: 72% for Al₂O₃. These checks, and any counts of repeated searches, are from calculations in our DFT code, another code. On our DFT code's structures for 81 cases, VASP's barriers and energies differed from that code's by a mean 0.016 eV in r²SCAN+rVV10 (1.4% of their mean size), by 0.009 eV or less in HSE06-D3(BJ) and RPBE (under 1%), and by 0.031 eV in rev-vdW-DF2 (3%). In the 38 quickest of 64 cases that were repeated whole, r²SCAN+rVV10's values differed by a median 0.013 eV (1%). But three of those searches ended with another path or site, and had values up to fourfold, or 1.5 eV, apart. RPBE has no dispersion term, so can put a state that dispersion binds, as it does a large adsorbed molecule, far too high. The methods' agreement is therefore also counted without it. A value “on a cluster” is a hybrid's on the slab, corrected to the named method on a cluster that is cut from it, and so isn't independent of that hybrid's."}, {"for": ["NCO"], "about": "Plane-wave PAW DFT on slabs in VASP 6.6.1, with no zero-point terms. A learned potential proposed the structures, r²SCAN+rVV10 converged them, and any other method is a single point on those. This sort of step missed our check against measurements. Against 4 measured apparent activation energies, of silanes with silica's OH and of water with Al–CH₃, with zero-point terms added, r²SCAN+rVV10 was off by 0.27 eV on average (31% of their mean size), and too low in 2. On the same structures the error was 0.26 eV (30%) in HSE06-D3(BJ), 0.28 eV (33%) in rev-vdW-DF2, 0.48 eV (56%) in RPBE. Of 5 differences over 0.3 eV between those cases, r²SCAN+rVV10 had the right sign in 3, and was off by 0.45 eV (55%) on average. One reference was measured in supercritical CO₂, and one is our slope through two measured rates. No barrier of a metal precursor, or on a nitride, was checked. As a rough test of energies, one molecule's ligand exchanges in r²SCAN+rVV10 released this share of a whole cycle's measured heat, which includes the film's condensation: 72% for Al₂O₃. These checks, and any counts of repeated searches, are from calculations in our DFT code, another code. On our DFT code's structures for 81 cases, VASP's barriers and energies differed from that code's by a mean 0.016 eV in r²SCAN+rVV10 (1.4% of their mean size), by 0.009 eV or less in HSE06-D3(BJ) and RPBE (under 1%), and by 0.031 eV in rev-vdW-DF2 (3%). In the 38 quickest of 64 cases that were repeated whole, r²SCAN+rVV10's values differed by a median 0.013 eV (1%). But three of those searches ended with another path or site, and had values up to fourfold, or 1.5 eV, apart. RPBE has no dispersion term, so can put a state that dispersion binds, as it does a large adsorbed molecule, far too high. The methods' agreement is therefore also counted without it."}], "members": [{"member": "F", "note": "Its own record lists a doubt.", "r²SCAN+rVV10": 0.75, "CCSD(T) on a cluster": 1.11, "HSE06-D3(BJ)": 0.88, "rev-vdW-DF2": 0.74, "RPBE": 1.16, "ωB97M-V on a cluster": 0.95}, {"member": "I", "r²SCAN+rVV10": 0.82, "CCSD(T) on a cluster": 1.05, "HSE06-D3(BJ)": 0.91, "rev-vdW-DF2": 0.86, "RPBE": 1.09, "ωB97M-V on a cluster": 0.93}, {"member": "NCO", "r²SCAN+rVV10": 0.97, "HSE06-D3(BJ)": 1.12, "rev-vdW-DF2": 0.98, "RPBE": 1.31}, {"member": "NMe₂", "r²SCAN+rVV10": 1.12, "CCSD(T) on a cluster": 1.33, "HSE06-D3(BJ)": 1.31, "rev-vdW-DF2": 1.12, "RPBE": 1.39, "ωB97M-V on a cluster": 1.29}, {"member": "OMe", "note": "Its own record lists a doubt.", "r²SCAN+rVV10": 1.14, "CCSD(T) on a cluster": 1.49, "HSE06-D3(BJ)": 1.36, "rev-vdW-DF2": 1.14, "RPBE": 1.65, "ωB97M-V on a cluster": 1.42}], "agreement": {"margin": 0.03, "all methods but CCSD(T) on a cluster and RPBE and ωB97M-V on a cluster": {"on_each_member's_sign": {"agree": 5, "disagree": 0}, "on_each_pair's_order": {"agree": 8, "disagree": 0, "too_close_to_tell": 2}}, "all methods": {"on_each_member's_sign": {"agree": 5, "disagree": 0}, "on_each_pair's_order": {"agree": 8, "disagree": 1, "too_close_to_tell": 1}}, "HSE06-D3(BJ) against r²SCAN+rVV10": {"on_each_member's_sign": {"agree": 5, "disagree": 0}, "on_each_pair's_order": {"agree": 8, "disagree": 0, "too_close_to_tell": 2}, "mean_difference": 0.156, "mean_absolute_difference_as_percent_of_the_mean_size": 16.3, "mean_absolute_difference_in_changes_between_members_as_percent_of_their_mean_size": 29.6}, "rev-vdW-DF2 against r²SCAN+rVV10": {"on_each_member's_sign": {"agree": 5, "disagree": 0}, "on_each_pair's_order": {"agree": 9, "disagree": 0, "too_close_to_tell": 1}, "mean_difference": 0.008, "mean_absolute_difference_as_percent_of_the_mean_size": 1.3, "mean_absolute_difference_in_changes_between_members_as_percent_of_their_mean_size": 10.2}, "RPBE against r²SCAN+rVV10": {"on_each_member's_sign": {"agree": 5, "disagree": 0}, "on_each_pair's_order": {"agree": 8, "disagree": 1, "too_close_to_tell": 1}, "mean_difference": 0.36, "mean_absolute_difference_as_percent_of_the_mean_size": 37.5, "mean_absolute_difference_in_changes_between_members_as_percent_of_their_mean_size": 57.4}, "CCSD(T) on a cluster against r²SCAN+rVV10": {"on_each_member's_sign": {"agree": 4, "disagree": 0}, "on_each_pair's_order": {"agree": 4, "disagree": 1, "too_close_to_tell": 1}, "mean_difference": 0.288, "mean_absolute_difference_as_percent_of_the_mean_size": 30.0, "mean_absolute_difference_in_changes_between_members_as_percent_of_their_mean_size": 38.8}, "ωB97M-V on a cluster against r²SCAN+rVV10": {"on_each_member's_sign": {"agree": 4, "disagree": 0}, "on_each_pair's_order": {"agree": 4, "disagree": 0, "too_close_to_tell": 2}, "mean_difference": 0.19, "mean_absolute_difference_as_percent_of_the_mean_size": 19.8, "mean_absolute_difference_in_changes_between_members_as_percent_of_their_mean_size": 36.7}}}, {"quantity": "the largest rise on the whole way from the reactants to the products, any desorption included, in eV", "methods_and_checks": [{"for": ["F", "I", "NMe₂", "OMe"], "about": "Plane-wave PAW DFT on slabs in VASP 6.6.1, with no zero-point terms. A learned potential proposed the structures, r²SCAN+rVV10 converged them, and any other method is a single point on those. This sort of step missed our check against measurements. Against 4 measured apparent activation energies, of silanes with silica's OH and of water with Al–CH₃, with zero-point terms added, r²SCAN+rVV10 was off by 0.27 eV on average (31% of their mean size), and too low in 2. On the same structures the error was 0.26 eV (30%) in HSE06-D3(BJ), 0.28 eV (33%) in rev-vdW-DF2, 0.48 eV (56%) in RPBE. Of 5 differences over 0.3 eV between those cases, r²SCAN+rVV10 had the right sign in 3, and was off by 0.45 eV (55%) on average. One reference was measured in supercritical CO₂, and one is our slope through two measured rates. No barrier of a metal precursor, or on a nitride, was checked. As a rough test of energies, one molecule's ligand exchanges in r²SCAN+rVV10 released this share of a whole cycle's measured heat, which includes the film's condensation: 72% for Al₂O₃. These checks, and any counts of repeated searches, are from calculations in our DFT code, another code. On our DFT code's structures for 81 cases, VASP's barriers and energies differed from that code's by a mean 0.016 eV in r²SCAN+rVV10 (1.4% of their mean size), by 0.009 eV or less in HSE06-D3(BJ) and RPBE (under 1%), and by 0.031 eV in rev-vdW-DF2 (3%). In the 38 quickest of 64 cases that were repeated whole, r²SCAN+rVV10's values differed by a median 0.013 eV (1%). But three of those searches ended with another path or site, and had values up to fourfold, or 1.5 eV, apart. RPBE has no dispersion term, so can put a state that dispersion binds, as it does a large adsorbed molecule, far too high. The methods' agreement is therefore also counted without it. A value “on a cluster” is a hybrid's on the slab, corrected to the named method on a cluster that is cut from it, and so isn't independent of that hybrid's."}, {"for": ["NCO"], "about": "Plane-wave PAW DFT on slabs in VASP 6.6.1, with no zero-point terms. A learned potential proposed the structures, r²SCAN+rVV10 converged them, and any other method is a single point on those. This sort of step missed our check against measurements. Against 4 measured apparent activation energies, of silanes with silica's OH and of water with Al–CH₃, with zero-point terms added, r²SCAN+rVV10 was off by 0.27 eV on average (31% of their mean size), and too low in 2. On the same structures the error was 0.26 eV (30%) in HSE06-D3(BJ), 0.28 eV (33%) in rev-vdW-DF2, 0.48 eV (56%) in RPBE. Of 5 differences over 0.3 eV between those cases, r²SCAN+rVV10 had the right sign in 3, and was off by 0.45 eV (55%) on average. One reference was measured in supercritical CO₂, and one is our slope through two measured rates. No barrier of a metal precursor, or on a nitride, was checked. As a rough test of energies, one molecule's ligand exchanges in r²SCAN+rVV10 released this share of a whole cycle's measured heat, which includes the film's condensation: 72% for Al₂O₃. These checks, and any counts of repeated searches, are from calculations in our DFT code, another code. On our DFT code's structures for 81 cases, VASP's barriers and energies differed from that code's by a mean 0.016 eV in r²SCAN+rVV10 (1.4% of their mean size), by 0.009 eV or less in HSE06-D3(BJ) and RPBE (under 1%), and by 0.031 eV in rev-vdW-DF2 (3%). In the 38 quickest of 64 cases that were repeated whole, r²SCAN+rVV10's values differed by a median 0.013 eV (1%). But three of those searches ended with another path or site, and had values up to fourfold, or 1.5 eV, apart. RPBE has no dispersion term, so can put a state that dispersion binds, as it does a large adsorbed molecule, far too high. The methods' agreement is therefore also counted without it."}], "members": [{"member": "F", "note": "Its own record lists a doubt.", "r²SCAN+rVV10": 0.9, "CCSD(T) on a cluster": 1.11, "HSE06-D3(BJ)": 0.88, "rev-vdW-DF2": 0.81, "RPBE": 1.16, "ωB97M-V on a cluster": 0.95}, {"member": "I", "r²SCAN+rVV10": 0.82, "CCSD(T) on a cluster": 1.05, "HSE06-D3(BJ)": 0.91, "rev-vdW-DF2": 0.86, "RPBE": 1.09, "ωB97M-V on a cluster": 0.93}, {"member": "NCO", "r²SCAN+rVV10": 0.97, "HSE06-D3(BJ)": 1.12, "rev-vdW-DF2": 0.98, "RPBE": 1.31}, {"member": "NMe₂", "r²SCAN+rVV10": 1.12, "CCSD(T) on a cluster": 1.33, "HSE06-D3(BJ)": 1.31, "rev-vdW-DF2": 1.12, "RPBE": 1.39, "ωB97M-V on a cluster": 1.29}, {"member": "OMe", "note": "Its own record lists a doubt.", "r²SCAN+rVV10": 1.14, "CCSD(T) on a cluster": 1.49, "HSE06-D3(BJ)": 1.36, "rev-vdW-DF2": 1.14, "RPBE": 1.65, "ωB97M-V on a cluster": 1.42}], "agreement": {"margin": 0.03, "all methods but CCSD(T) on a cluster and RPBE and ωB97M-V on a cluster": {"on_each_member's_sign": {"agree": 5, "disagree": 0}, "on_each_pair's_order": {"agree": 8, "disagree": 1, "too_close_to_tell": 1}}, "all methods": {"on_each_member's_sign": {"agree": 5, "disagree": 0}, "on_each_pair's_order": {"agree": 8, "disagree": 1, "too_close_to_tell": 1}}, "HSE06-D3(BJ) against r²SCAN+rVV10": {"on_each_member's_sign": {"agree": 5, "disagree": 0}, "on_each_pair's_order": {"agree": 8, "disagree": 0, "too_close_to_tell": 2}, "mean_difference": 0.126, "mean_absolute_difference_as_percent_of_the_mean_size": 13.5, "mean_absolute_difference_in_changes_between_members_as_percent_of_their_mean_size": 67.4}, "rev-vdW-DF2 against r²SCAN+rVV10": {"on_each_member's_sign": {"agree": 5, "disagree": 0}, "on_each_pair's_order": {"agree": 8, "disagree": 1, "too_close_to_tell": 1}, "mean_difference": -0.008, "mean_absolute_difference_as_percent_of_the_mean_size": 2.8, "mean_absolute_difference_in_changes_between_members_as_percent_of_their_mean_size": 31.4}, "RPBE against r²SCAN+rVV10": {"on_each_member's_sign": {"agree": 5, "disagree": 0}, "on_each_pair's_order": {"agree": 9, "disagree": 0, "too_close_to_tell": 1}, "mean_difference": 0.33, "mean_absolute_difference_as_percent_of_the_mean_size": 33.3, "mean_absolute_difference_in_changes_between_members_as_percent_of_their_mean_size": 66.3}, "CCSD(T) on a cluster against r²SCAN+rVV10": {"on_each_member's_sign": {"agree": 4, "disagree": 0}, "on_each_pair's_order": {"agree": 5, "disagree": 0, "too_close_to_tell": 1}, "mean_difference": 0.25, "mean_absolute_difference_as_percent_of_the_mean_size": 25.1, "mean_absolute_difference_in_changes_between_members_as_percent_of_their_mean_size": 37.3}, "ωB97M-V on a cluster against r²SCAN+rVV10": {"on_each_member's_sign": {"agree": 4, "disagree": 0}, "on_each_pair's_order": {"agree": 4, "disagree": 0, "too_close_to_tell": 2}, "mean_difference": 0.152, "mean_absolute_difference_as_percent_of_the_mean_size": 15.3, "mean_absolute_difference_in_changes_between_members_as_percent_of_their_mean_size": 63.6}}}, {"quantity": "the saddle's energy from the gas, in eV", "methods_and_checks": [{"for": ["F", "I", "NMe₂", "OMe"], "about": "Plane-wave PAW DFT on slabs in VASP 6.6.1, with no zero-point terms. A learned potential proposed the structures, r²SCAN+rVV10 converged them, and any other method is a single point on those. This sort of step missed our check against measurements. Against 4 measured apparent activation energies, of silanes with silica's OH and of water with Al–CH₃, with zero-point terms added, r²SCAN+rVV10 was off by 0.27 eV on average (31% of their mean size), and too low in 2. On the same structures the error was 0.26 eV (30%) in HSE06-D3(BJ), 0.28 eV (33%) in rev-vdW-DF2, 0.48 eV (56%) in RPBE. Of 5 differences over 0.3 eV between those cases, r²SCAN+rVV10 had the right sign in 3, and was off by 0.45 eV (55%) on average. One reference was measured in supercritical CO₂, and one is our slope through two measured rates. No barrier of a metal precursor, or on a nitride, was checked. As a rough test of energies, one molecule's ligand exchanges in r²SCAN+rVV10 released this share of a whole cycle's measured heat, which includes the film's condensation: 72% for Al₂O₃. These checks, and any counts of repeated searches, are from calculations in our DFT code, another code. On our DFT code's structures for 81 cases, VASP's barriers and energies differed from that code's by a mean 0.016 eV in r²SCAN+rVV10 (1.4% of their mean size), by 0.009 eV or less in HSE06-D3(BJ) and RPBE (under 1%), and by 0.031 eV in rev-vdW-DF2 (3%). In the 38 quickest of 64 cases that were repeated whole, r²SCAN+rVV10's values differed by a median 0.013 eV (1%). But three of those searches ended with another path or site, and had values up to fourfold, or 1.5 eV, apart. RPBE has no dispersion term, so can put a state that dispersion binds, as it does a large adsorbed molecule, far too high. The methods' agreement is therefore also counted without it. A value “on a cluster” is a hybrid's on the slab, corrected to the named method on a cluster that is cut from it, and so isn't independent of that hybrid's."}, {"for": ["NCO"], "about": "Plane-wave PAW DFT on slabs in VASP 6.6.1, with no zero-point terms. A learned potential proposed the structures, r²SCAN+rVV10 converged them, and any other method is a single point on those. This sort of step missed our check against measurements. Against 4 measured apparent activation energies, of silanes with silica's OH and of water with Al–CH₃, with zero-point terms added, r²SCAN+rVV10 was off by 0.27 eV on average (31% of their mean size), and too low in 2. On the same structures the error was 0.26 eV (30%) in HSE06-D3(BJ), 0.28 eV (33%) in rev-vdW-DF2, 0.48 eV (56%) in RPBE. Of 5 differences over 0.3 eV between those cases, r²SCAN+rVV10 had the right sign in 3, and was off by 0.45 eV (55%) on average. One reference was measured in supercritical CO₂, and one is our slope through two measured rates. No barrier of a metal precursor, or on a nitride, was checked. As a rough test of energies, one molecule's ligand exchanges in r²SCAN+rVV10 released this share of a whole cycle's measured heat, which includes the film's condensation: 72% for Al₂O₃. These checks, and any counts of repeated searches, are from calculations in our DFT code, another code. On our DFT code's structures for 81 cases, VASP's barriers and energies differed from that code's by a mean 0.016 eV in r²SCAN+rVV10 (1.4% of their mean size), by 0.009 eV or less in HSE06-D3(BJ) and RPBE (under 1%), and by 0.031 eV in rev-vdW-DF2 (3%). In the 38 quickest of 64 cases that were repeated whole, r²SCAN+rVV10's values differed by a median 0.013 eV (1%). But three of those searches ended with another path or site, and had values up to fourfold, or 1.5 eV, apart. RPBE has no dispersion term, so can put a state that dispersion binds, as it does a large adsorbed molecule, far too high. The methods' agreement is therefore also counted without it."}], "members": [{"member": "F", "note": "Its own record lists a doubt.", "r²SCAN+rVV10": 0.0, "CCSD(T) on a cluster": 0.37, "HSE06-D3(BJ)": 0.15, "rev-vdW-DF2": 0.05, "RPBE": 0.76, "ωB97M-V on a cluster": 0.22}, {"member": "I", "r²SCAN+rVV10": 0.05, "CCSD(T) on a cluster": 0.34, "HSE06-D3(BJ)": 0.16, "rev-vdW-DF2": 0.15, "RPBE": 0.69, "ωB97M-V on a cluster": 0.21}, {"member": "NCO", "r²SCAN+rVV10": 0.21, "HSE06-D3(BJ)": 0.38, "rev-vdW-DF2": 0.27, "RPBE": 0.92}, {"member": "NMe₂", "r²SCAN+rVV10": 0.39, "CCSD(T) on a cluster": 0.66, "HSE06-D3(BJ)": 0.61, "rev-vdW-DF2": 0.45, "RPBE": 1.06, "ωB97M-V on a cluster": 0.62}, {"member": "OMe", "note": "Its own record lists a doubt.", "r²SCAN+rVV10": 0.38, "CCSD(T) on a cluster": 0.74, "HSE06-D3(BJ)": 0.6, "rev-vdW-DF2": 0.43, "RPBE": 1.27, "ωB97M-V on a cluster": 0.67}], "agreement": {"margin": 0.03, "all methods but CCSD(T) on a cluster and RPBE and ωB97M-V on a cluster": {"on_each_member's_sign": {"agree": 4, "disagree": 0, "too_close_to_tell": 1}, "on_each_pair's_order": {"agree": 8, "disagree": 0, "too_close_to_tell": 2}}, "all methods": {"on_each_member's_sign": {"agree": 4, "disagree": 0, "too_close_to_tell": 1}, "on_each_pair's_order": {"agree": 8, "disagree": 1, "too_close_to_tell": 1}}, "HSE06-D3(BJ) against r²SCAN+rVV10": {"on_each_member's_sign": {"agree": 4, "disagree": 0, "too_close_to_tell": 1}, "on_each_pair's_order": {"agree": 8, "disagree": 0, "too_close_to_tell": 2}, "mean_difference": 0.174, "mean_absolute_difference_as_percent_of_the_mean_size": 84.5, "mean_absolute_difference_in_changes_between_members_as_percent_of_their_mean_size": 26.1}, "rev-vdW-DF2 against r²SCAN+rVV10": {"on_each_member's_sign": {"agree": 4, "disagree": 0, "too_close_to_tell": 1}, "on_each_pair's_order": {"agree": 9, "disagree": 0, "too_close_to_tell": 1}, "mean_difference": 0.064, "mean_absolute_difference_as_percent_of_the_mean_size": 31.1, "mean_absolute_difference_in_changes_between_members_as_percent_of_their_mean_size": 9.9}, "RPBE against r²SCAN+rVV10": {"on_each_member's_sign": {"agree": 4, "disagree": 0, "too_close_to_tell": 1}, "on_each_pair's_order": {"agree": 8, "disagree": 1, "too_close_to_tell": 1}, "mean_difference": 0.734, "mean_absolute_difference_as_percent_of_the_mean_size": 356.3, "mean_absolute_difference_in_changes_between_members_as_percent_of_their_mean_size": 53.2}, "CCSD(T) on a cluster against r²SCAN+rVV10": {"on_each_member's_sign": {"agree": 3, "disagree": 0, "too_close_to_tell": 1}, "on_each_pair's_order": {"agree": 4, "disagree": 0, "too_close_to_tell": 2}, "mean_difference": 0.323, "mean_absolute_difference_as_percent_of_the_mean_size": 157.3, "mean_absolute_difference_in_changes_between_members_as_percent_of_their_mean_size": 24.7}, "ωB97M-V on a cluster against r²SCAN+rVV10": {"on_each_member's_sign": {"agree": 3, "disagree": 0, "too_close_to_tell": 1}, "on_each_pair's_order": {"agree": 4, "disagree": 0, "too_close_to_tell": 2}, "mean_difference": 0.225, "mean_absolute_difference_as_percent_of_the_mean_size": 109.8, "mean_absolute_difference_in_changes_between_members_as_percent_of_their_mean_size": 26.7}}}, {"quantity": "the adsorption energy, in eV", "methods_and_checks": [{"for": ["F", "I", "NMe₂", "OMe"], "about": "Plane-wave PAW DFT on slabs in VASP 6.6.1, with no zero-point terms. A learned potential proposed the structures, r²SCAN+rVV10 converged them, and any other method is a single point on those. This sort of step missed our check against measurements. Against 4 measured apparent activation energies, of silanes with silica's OH and of water with Al–CH₃, with zero-point terms added, r²SCAN+rVV10 was off by 0.27 eV on average (31% of their mean size), and too low in 2. On the same structures the error was 0.26 eV (30%) in HSE06-D3(BJ), 0.28 eV (33%) in rev-vdW-DF2, 0.48 eV (56%) in RPBE. Of 5 differences over 0.3 eV between those cases, r²SCAN+rVV10 had the right sign in 3, and was off by 0.45 eV (55%) on average. One reference was measured in supercritical CO₂, and one is our slope through two measured rates. No barrier of a metal precursor, or on a nitride, was checked. As a rough test of energies, one molecule's ligand exchanges in r²SCAN+rVV10 released this share of a whole cycle's measured heat, which includes the film's condensation: 72% for Al₂O₃. These checks, and any counts of repeated searches, are from calculations in our DFT code, another code. On our DFT code's structures for 81 cases, VASP's barriers and energies differed from that code's by a mean 0.016 eV in r²SCAN+rVV10 (1.4% of their mean size), by 0.009 eV or less in HSE06-D3(BJ) and RPBE (under 1%), and by 0.031 eV in rev-vdW-DF2 (3%). In the 38 quickest of 64 cases that were repeated whole, r²SCAN+rVV10's values differed by a median 0.013 eV (1%). But three of those searches ended with another path or site, and had values up to fourfold, or 1.5 eV, apart. RPBE has no dispersion term, so can put a state that dispersion binds, as it does a large adsorbed molecule, far too high. The methods' agreement is therefore also counted without it. A value “on a cluster” is a hybrid's on the slab, corrected to the named method on a cluster that is cut from it, and so isn't independent of that hybrid's."}, {"for": ["NCO"], "about": "Plane-wave PAW DFT on slabs in VASP 6.6.1, with no zero-point terms. A learned potential proposed the structures, r²SCAN+rVV10 converged them, and any other method is a single point on those. This sort of step missed our check against measurements. Against 4 measured apparent activation energies, of silanes with silica's OH and of water with Al–CH₃, with zero-point terms added, r²SCAN+rVV10 was off by 0.27 eV on average (31% of their mean size), and too low in 2. On the same structures the error was 0.26 eV (30%) in HSE06-D3(BJ), 0.28 eV (33%) in rev-vdW-DF2, 0.48 eV (56%) in RPBE. Of 5 differences over 0.3 eV between those cases, r²SCAN+rVV10 had the right sign in 3, and was off by 0.45 eV (55%) on average. One reference was measured in supercritical CO₂, and one is our slope through two measured rates. No barrier of a metal precursor, or on a nitride, was checked. As a rough test of energies, one molecule's ligand exchanges in r²SCAN+rVV10 released this share of a whole cycle's measured heat, which includes the film's condensation: 72% for Al₂O₃. These checks, and any counts of repeated searches, are from calculations in our DFT code, another code. On our DFT code's structures for 81 cases, VASP's barriers and energies differed from that code's by a mean 0.016 eV in r²SCAN+rVV10 (1.4% of their mean size), by 0.009 eV or less in HSE06-D3(BJ) and RPBE (under 1%), and by 0.031 eV in rev-vdW-DF2 (3%). In the 38 quickest of 64 cases that were repeated whole, r²SCAN+rVV10's values differed by a median 0.013 eV (1%). But three of those searches ended with another path or site, and had values up to fourfold, or 1.5 eV, apart. RPBE has no dispersion term, so can put a state that dispersion binds, as it does a large adsorbed molecule, far too high. The methods' agreement is therefore also counted without it."}], "members": [{"member": "F", "note": "Its own record lists a doubt.", "r²SCAN+rVV10": -0.75, "CCSD(T) on a cluster": -0.73, "HSE06-D3(BJ)": -0.73, "rev-vdW-DF2": -0.69, "RPBE": -0.4, "ωB97M-V on a cluster": -0.74}, {"member": "I", "r²SCAN+rVV10": -0.76, "CCSD(T) on a cluster": -0.72, "HSE06-D3(BJ)": -0.75, "rev-vdW-DF2": -0.71, "RPBE": -0.39, "ωB97M-V on a cluster": -0.72}, {"member": "NCO", "r²SCAN+rVV10": -0.76, "HSE06-D3(BJ)": -0.74, "rev-vdW-DF2": -0.71, "RPBE": -0.39}, {"member": "NMe₂", "r²SCAN+rVV10": -0.73, "CCSD(T) on a cluster": -0.67, "HSE06-D3(BJ)": -0.7, "rev-vdW-DF2": -0.67, "RPBE": -0.33, "ωB97M-V on a cluster": -0.67}, {"member": "OMe", "note": "Its own record lists a doubt.", "r²SCAN+rVV10": -0.76, "CCSD(T) on a cluster": -0.75, "HSE06-D3(BJ)": -0.75, "rev-vdW-DF2": -0.71, "RPBE": -0.38, "ωB97M-V on a cluster": -0.75}], "agreement": {"margin": 0.03, "all methods but CCSD(T) on a cluster and RPBE and ωB97M-V on a cluster": {"on_each_member's_sign": {"agree": 5, "disagree": 0}, "on_each_pair's_order": {"agree": 0, "disagree": 0, "too_close_to_tell": 10}}, "all methods": {"on_each_member's_sign": {"agree": 5, "disagree": 0}, "on_each_pair's_order": {"agree": 0, "disagree": 0, "too_close_to_tell": 10}}, "HSE06-D3(BJ) against r²SCAN+rVV10": {"on_each_member's_sign": {"agree": 5, "disagree": 0}, "on_each_pair's_order": {"agree": 0, "disagree": 0, "too_close_to_tell": 10}, "mean_difference": 0.018, "mean_absolute_difference_as_percent_of_the_mean_size": 2.4, "mean_absolute_difference_in_changes_between_members_as_percent_of_their_mean_size": null}, "rev-vdW-DF2 against r²SCAN+rVV10": {"on_each_member's_sign": {"agree": 5, "disagree": 0}, "on_each_pair's_order": {"agree": 0, "disagree": 0, "too_close_to_tell": 10}, "mean_difference": 0.054, "mean_absolute_difference_as_percent_of_the_mean_size": 7.2, "mean_absolute_difference_in_changes_between_members_as_percent_of_their_mean_size": null}, "RPBE against r²SCAN+rVV10": {"on_each_member's_sign": {"agree": 5, "disagree": 0}, "on_each_pair's_order": {"agree": 0, "disagree": 0, "too_close_to_tell": 10}, "mean_difference": 0.374, "mean_absolute_difference_as_percent_of_the_mean_size": 49.7, "mean_absolute_difference_in_changes_between_members_as_percent_of_their_mean_size": null}, "CCSD(T) on a cluster against r²SCAN+rVV10": {"on_each_member's_sign": {"agree": 4, "disagree": 0}, "on_each_pair's_order": {"agree": 0, "disagree": 0, "too_close_to_tell": 6}, "mean_difference": 0.0325, "mean_absolute_difference_as_percent_of_the_mean_size": 4.3, "mean_absolute_difference_in_changes_between_members_as_percent_of_their_mean_size": null}, "ωB97M-V on a cluster against r²SCAN+rVV10": {"on_each_member's_sign": {"agree": 4, "disagree": 0}, "on_each_pair's_order": {"agree": 0, "disagree": 0, "too_close_to_tell": 6}, "mean_difference": 0.03, "mean_absolute_difference_as_percent_of_the_mean_size": 4.0, "mean_absolute_difference_in_changes_between_members_as_percent_of_their_mean_size": null}}}, {"quantity": "the reaction energy, in eV", "methods_and_checks": [{"for": ["F", "I", "NMe₂", "OMe"], "about": "Plane-wave PAW DFT on slabs in VASP 6.6.1, with no zero-point terms. A learned potential proposed the structures, r²SCAN+rVV10 converged them, and any other method is a single point on those. This sort of step missed our check against measurements. Against 4 measured apparent activation energies, of silanes with silica's OH and of water with Al–CH₃, with zero-point terms added, r²SCAN+rVV10 was off by 0.27 eV on average (31% of their mean size), and too low in 2. On the same structures the error was 0.26 eV (30%) in HSE06-D3(BJ), 0.28 eV (33%) in rev-vdW-DF2, 0.48 eV (56%) in RPBE. Of 5 differences over 0.3 eV between those cases, r²SCAN+rVV10 had the right sign in 3, and was off by 0.45 eV (55%) on average. One reference was measured in supercritical CO₂, and one is our slope through two measured rates. No barrier of a metal precursor, or on a nitride, was checked. As a rough test of energies, one molecule's ligand exchanges in r²SCAN+rVV10 released this share of a whole cycle's measured heat, which includes the film's condensation: 72% for Al₂O₃. These checks, and any counts of repeated searches, are from calculations in our DFT code, another code. On our DFT code's structures for 81 cases, VASP's barriers and energies differed from that code's by a mean 0.016 eV in r²SCAN+rVV10 (1.4% of their mean size), by 0.009 eV or less in HSE06-D3(BJ) and RPBE (under 1%), and by 0.031 eV in rev-vdW-DF2 (3%). In the 38 quickest of 64 cases that were repeated whole, r²SCAN+rVV10's values differed by a median 0.013 eV (1%). But three of those searches ended with another path or site, and had values up to fourfold, or 1.5 eV, apart. RPBE has no dispersion term, so can put a state that dispersion binds, as it does a large adsorbed molecule, far too high. The methods' agreement is therefore also counted without it. A value “on a cluster” is a hybrid's on the slab, corrected to the named method on a cluster that is cut from it, and so isn't independent of that hybrid's."}, {"for": ["NCO"], "about": "Plane-wave PAW DFT on slabs in VASP 6.6.1, with no zero-point terms. A learned potential proposed the structures, r²SCAN+rVV10 converged them, and any other method is a single point on those. This sort of step missed our check against measurements. Against 4 measured apparent activation energies, of silanes with silica's OH and of water with Al–CH₃, with zero-point terms added, r²SCAN+rVV10 was off by 0.27 eV on average (31% of their mean size), and too low in 2. On the same structures the error was 0.26 eV (30%) in HSE06-D3(BJ), 0.28 eV (33%) in rev-vdW-DF2, 0.48 eV (56%) in RPBE. Of 5 differences over 0.3 eV between those cases, r²SCAN+rVV10 had the right sign in 3, and was off by 0.45 eV (55%) on average. One reference was measured in supercritical CO₂, and one is our slope through two measured rates. No barrier of a metal precursor, or on a nitride, was checked. As a rough test of energies, one molecule's ligand exchanges in r²SCAN+rVV10 released this share of a whole cycle's measured heat, which includes the film's condensation: 72% for Al₂O₃. These checks, and any counts of repeated searches, are from calculations in our DFT code, another code. On our DFT code's structures for 81 cases, VASP's barriers and energies differed from that code's by a mean 0.016 eV in r²SCAN+rVV10 (1.4% of their mean size), by 0.009 eV or less in HSE06-D3(BJ) and RPBE (under 1%), and by 0.031 eV in rev-vdW-DF2 (3%). In the 38 quickest of 64 cases that were repeated whole, r²SCAN+rVV10's values differed by a median 0.013 eV (1%). But three of those searches ended with another path or site, and had values up to fourfold, or 1.5 eV, apart. RPBE has no dispersion term, so can put a state that dispersion binds, as it does a large adsorbed molecule, far too high. The methods' agreement is therefore also counted without it."}], "members": [{"member": "F", "note": "Its own record lists a doubt.", "r²SCAN+rVV10": 0.07, "HSE06-D3(BJ)": 0.04, "rev-vdW-DF2": 0.05, "RPBE": 0.21}, {"member": "I", "r²SCAN+rVV10": -0.59, "HSE06-D3(BJ)": -0.38, "rev-vdW-DF2": -0.44, "RPBE": -0.51}, {"member": "NCO", "r²SCAN+rVV10": -0.42, "HSE06-D3(BJ)": -0.34, "rev-vdW-DF2": -0.4, "RPBE": -0.47}, {"member": "NMe₂", "r²SCAN+rVV10": -0.63, "HSE06-D3(BJ)": -0.58, "rev-vdW-DF2": -0.53, "RPBE": -1.08}, {"member": "OMe", "note": "Its own record lists a doubt.", "r²SCAN+rVV10": 0.0, "HSE06-D3(BJ)": 0.01, "rev-vdW-DF2": 0.04, "RPBE": -0.06}], "agreement": {"margin": 0.03, "all methods but RPBE": {"on_each_member's_sign": {"agree": 4, "disagree": 0, "too_close_to_tell": 1}, "on_each_pair's_order": {"agree": 9, "disagree": 0, "too_close_to_tell": 1}}, "all methods": {"on_each_member's_sign": {"agree": 4, "disagree": 1}, "on_each_pair's_order": {"agree": 9, "disagree": 0, "too_close_to_tell": 1}}, "HSE06-D3(BJ) against r²SCAN+rVV10": {"on_each_member's_sign": {"agree": 4, "disagree": 0, "too_close_to_tell": 1}, "on_each_pair's_order": {"agree": 9, "disagree": 0, "too_close_to_tell": 1}, "mean_difference": 0.064, "mean_absolute_difference_as_percent_of_the_mean_size": 22.2, "mean_absolute_difference_in_changes_between_members_as_percent_of_their_mean_size": 27.6}, "rev-vdW-DF2 against r²SCAN+rVV10": {"on_each_member's_sign": {"agree": 4, "disagree": 0, "too_close_to_tell": 1}, "on_each_pair's_order": {"agree": 9, "disagree": 0, "too_close_to_tell": 1}, "mean_difference": 0.058, "mean_absolute_difference_as_percent_of_the_mean_size": 19.3, "mean_absolute_difference_in_changes_between_members_as_percent_of_their_mean_size": 21.1}, "RPBE against r²SCAN+rVV10": {"on_each_member's_sign": {"agree": 4, "disagree": 0, "too_close_to_tell": 1}, "on_each_pair's_order": {"agree": 10, "disagree": 0}, "mean_difference": -0.068, "mean_absolute_difference_as_percent_of_the_mean_size": 45.6, "mean_absolute_difference_in_changes_between_members_as_percent_of_their_mean_size": 66.3}}}]}